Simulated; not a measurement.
{"property": "how strain changes a point defect's energies", "host": "fcc Rh", "formula": "Rh", "defect": "Cd on a site of Rh", "symbol": "Cd_Rh", "method": "Plane-wave PAW DFT, in a supercell of 108 sites with 6×6×6 k-points, Methfessel–Paxton smearing of 0.2 eV and the defect's own symmetry, at 0 K and without vibrations, dispersion or spin–orbit coupling. It started on that site and was rattled and relaxed, and no other site was searched. PBEsol relaxed the atoms to 0.005 eV/Å without strain, and to 0.01 at each strain of the series. r²SCAN and RPBE each moved the atoms again, without strain. Each method has its own lattice and elastic constants, and its cutoff's middle is 390 eV in PBEsol, 450 eV in r²SCAN and 390 eV in RPBE. Each relaxed cell was searched for lower electronic states of that symmetry. A strained one starts from the unstrained structure and magnetic order, so another form may come lower under strain. Dipoles come from the stress less the perfect supercell's, averaged over the defect's own symmetry.", "known_error": "On about 4×4×4 k-points the main method (PBEsol, or RPBE in Fe, Co and Ni) missed 63 measured volumes of solutes and vacancies in elemental metals by just over 25% of their mean size on average, with every clear sign right, which narrowly fails a mark that was set beforehand. It was worst in iron and for both vacancies that were checked, whose contractions came out about twice the measured ones. No compound was checked. The series' departures from straight lines depend on the k-mesh, and are unsure.", "definitions": "Strain and stress are positive in tension. The conventional cell's a lies along x and its b in the plane of x and y, and tensors are listed as xx, yy, zz, yz, xz and xy. The elastic dipole is minus the formation energy's slope in the strain, with the atoms' chemical potentials fixed. The relaxation volume is that energy's slope in the pressure, where 1 Å³ is 6.24 meV/GPa. It's the crystal's change of volume at a fixed number of sites. An atom's listed neighbours are only its nearest, and may leave out bonds that are over about a tenth longer. Under biaxial strain the crystal is a film on the named plane with a free face, and under uniaxial stress a bar along the named direction with free sides, both by linear elasticity.", "notes": [], "host_crystal": {"space_group": "Fm-3m", "a_b_c_Å": {"PBEsol": [3.78, 3.78, 3.78], "r²SCAN": [3.8, 3.8, 3.8], "RPBE": [3.853, 3.853, 3.853]}, "volume_per_atom_Å3": {"PBEsol": 13.5, "r²SCAN": 13.72, "RPBE": 14.3}, "bulk_modulus_GPa": {"PBEsol": 296, "r²SCAN": 282, "RPBE": 239}, "elastic_constants_in_PBEsol_GPa": {"C11": 473, "C12": 208, "C44": 214}}, "structure_in_PBEsol": {"point_group_within_0.04_Å": "m-3m", "in_words": "One Cd has 12 Rh at 2.72 Å, and lies on a site of Rh, which in the perfect crystal has 12 neighbours at a mean 2.67 Å.", "nearest_atoms_Å": ["Cd 0.00 0.00 0.00", "Rh 1.93 1.93 0.00", "Rh 1.93 0.00 1.93", "Rh 1.93 0.00 -1.93", "Rh -1.93 1.93 0.00", "Rh -1.93 -1.93 0.00", "Rh 0.00 -1.93 -1.93", "Rh -1.93 0.00 1.93", "Rh 0.00 1.93 1.93", "Rh 0.00 -1.93 1.93", "Rh 1.93 -1.93 0.00", "Rh -1.93 0.00 -1.93", "Rh 0.00 1.93 -1.93"]}, "Bader_charges_and_volumes_in_PBEsol": "Cd +0.38 e and 13.1 Å³", "elastic_dipole_eV": {"PBEsol": [8.4, 8.4, 8.4, 0.0, 0.0, 0.0], "r²SCAN": [8.4, 8.4, 8.4, 0.0, 0.0, 0.0], "RPBE": [8.1, 8.1, 8.1, 0.0, 0.0, 0.0]}, "relaxation_volume_Å3": {"PBEsol": 4.5, "r²SCAN": 4.8, "RPBE": 5.4}, "slopes_of_the_formation_energy": {"meV_per_%_of_biaxial_strain": {"(1 1 1)": {"PBEsol": -123, "r²SCAN": -123, "RPBE": -120}}, "meV_per_%_of_strain_under_uniaxial_stress": {"[1 0 0]": {"PBEsol": -32, "r²SCAN": -32, "RPBE": -32}}}, "agreement_of_the_methods": "Each of the defect's volumes and slopes has 3 methods. Of the 3 that aren't close to zero, they agree on every sign, and their range is a median 2% of the largest size.", "series_in_PBEsol": {"hydrostatic_pressure": {"volume_change_%": [-1.5, 0.0, 1.5], "pressure_GPa": [4.63, 0.0, -4.26], "defect": {"change_in_formation_energy_meV": [126, 0, -125], "mean_distance_from_Cd_to_its_12_nearest_Rh_Å": [2.707, 2.722, 2.738]}}, "biaxial_strain_on_(1 1 1)": {"strain_%": [-2.0, -1.0, 0.0, 1.0, 2.0], "stress_GPa": [-14.8, -6.96, 0.0, 6.14, 11.53], "volume_change_per_unit_strain": 1.47, "defect": {"change_in_formation_energy_meV": [237, 121, 0, -125, -255], "mean_distance_from_Cd_to_its_12_nearest_Rh_Å": [2.692, 2.707, 2.722, 2.739, 2.755]}}, "uniaxial_stress_along_[1 0 0]": {"strain_%": [-1.0, 0.0, 1.0], "stress_GPa": [-3.49, 0.0, 3.43], "volume_change_per_unit_strain": 0.39, "defect": {"change_in_formation_energy_meV": [30, 0, -34], "mean_distance_from_Cd_to_its_12_nearest_Rh_Å": [2.718, 2.722, 2.726]}}}, "run_times": ["PBEsol relaxation, in the DFT code (108 atoms): 28 s on 32 vCPUs (AMD EPYC).", "PBEsol relaxation and search for lower states of the perfect supercell, in the DFT code (108 atoms): 90 s on 32 vCPUs (AMD EPYC).", "PBEsol relaxation and search for lower states, in the DFT code (108 atoms): 259 s on 32 vCPUs (Intel Xeon).", "PBEsol relaxations and searches for lower states under strain of the perfect supercell, in the DFT code, 3 runs (108 atoms): 235 to 547 s each on 32 vCPUs (AMD EPYC).", "PBEsol relaxations and searches for lower states under strain, in the DFT code, 3 runs (108 atoms): 511 to 1,530 s each on 32 vCPUs (Intel Xeon).", "r²SCAN relaxation and search for lower states of the perfect supercell, in the DFT code (108 atoms): 166 s on 32 vCPUs (AMD EPYC).", "r²SCAN relaxation and search for lower states, in the DFT code (108 atoms): 336 s on 32 vCPUs (AMD EPYC).", "RPBE relaxation and search for lower states of the perfect supercell, in the DFT code (108 atoms): 82 s on 32 vCPUs (AMD EPYC).", "RPBE relaxation and search for lower states, in the DFT code (108 atoms): 543 s on 32 vCPUs (Intel Xeon)."]}